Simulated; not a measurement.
{"material": "YIn on diamond(111)", "family": "contacts to diamond", "design": {"semiconductor": "diamond", "face": "(111)", "contact": "YIn", "termination": null}, "name": "YIn on diamond(111)", "semiconductor": "diamond", "semiconductor_face": "(111)", "contact": "YIn", "contact_structure": "relaxed from COD 1539397", "contact_space_group": "Pm-3m", "spin": "none, so any magnetic order is left out", "terminating_element": null, "segregated_element": null, "method": "Periodic cells of alternating semiconductor and contact, each with two interfaces and its own orientation of the contact, which takes the strain. The learned potential PET-MAD chose each cell's endings and arrangement. Our DFT code then relaxed all but the semiconductor's middle in r²SCAN (PAW, 480 eV). A barrier joins r²SCAN's Fermi level to the bulk's HSE06 band edges through the electrostatic potential in that middle, with spin–orbit coupling in the valence edge. It and the interface energy are means of the cell's two interfaces. The interface energy is against the bulk semiconductor and the strained contact, whose strain energy is the learned potential's, at the chemical potentials given, which are in the middle of any range that is left free, and against the pure element for any added atoms. That with no reservoir has each cell at the potentials that favour it least, of those that the two crystals allow. A relaxation has settled once its forces are under 0.12 eV/Å and the next step promises under 0.03 eV, or once they are under 0.35 eV/Å and two steps have gained under 0.03 eV.", "check_against_measurements": {"summary": "This method failed its comparison with measurements on such contacts. Against published hole barriers of 38 contacts on bare or terminated diamond, it was 0.62 eV off (root mean square), and 0.31 eV too high on average. The difference between two contacts or terminations was 0.66 eV off, which ties with the 0.67 eV of predicting none. Compounds and interface energies are unchecked. That comparison came before terminated faces were made to keep their order, and a rerun of most of those cases was no better. The calculated gap is 5.30 eV, against a measured 5.47 (as quoted by Baumann and Nemanich, Journal of Applied Physics 83, 2072, 1998). So these values are this method's, and aren't known to be a real contact's.", "properties": {}}, "notes": ["every interface is clean and at 0 K; the search lets the outer 3 to 4 Å of each crystal mix, which for a reactive metal can take up most or all of the contact, as that may be only 11 Å thick", "the search is short and can miss the lowest arrangement, and the barriers have no image lowering or band bending", "the k-mesh is shifted to leave out the zone's centre, so states at a band's very edge aren't sampled; a negative barrier means that the Fermi level lies in the band, and its size is rough", "VASP supplied the band edges' small steps from the k-mesh to the true extrema, and the spin–orbit shift"], "caution": "Some of these results are doubtful; see the notes after them.", "electron_barrier_eV": 4.31, "hole_barrier_eV": 0.99, "hse06_band_gap_eV": 5.3, "interface_energy_J_per_m2": 3.1, "interface_energy_with_no_reservoir_J_per_m2": 3.33, "values_are": "means over the cells", "cells_without_a_result": 0, "barrier_standard_error_eV": 0.3, "barrier_standard_error_is": "from the difference between a cell's two interfaces", "chemical_potentials_against_the_elements_eV": {"C": 0.0, "Y": -0.62, "In": -0.62}, "cells": [{"contact_face": "(111)", "contact_strains_percent": [-5.1, -5.1], "area_angstrom2": 22.0, "formula": "C67In5Y6", "electron_barrier_eV": 4.39, "hole_barrier_eV": 0.91, "interface_energy_J_per_m2": 3.04, "rough_electron_barriers_at_the_semiconductors_upper_and_lower_faces_from_the_field_in_its_middle_eV": [4.99, 3.79], "k_mesh": [6, 6, 1], "largest_force_eV_per_angstrom": 0.269, "relaxation_settled": true, "thickest_mixed_layer_angstrom": 0.0, "contact_atoms": 11, "contact_atoms_over_3.6_angstrom_from_the_semiconductors": 7, "structure_from_the_learned_potential": {"lattice_angstrom": [[5.035, 0.0, 0.0], [-2.518, 4.361, 0.0], [-0.01, 1.46, 31.082]], "species": ["In", "Y", "In", "C", "C", "C", "C", "C", "C", "C", "C", "C", "C", "C", "C", "C", "C", "C", "C", "C", "C", "C", "C", "C", "C", "C", "C", "C", "C", "C", "C", "C", "C", "C", "C", "C", "C", "C", "C", "C", "C", "C", "C", "C", "C", "C", "C", "C", "C", "C", "C", "C", "C", "C", "C", "C", "C", "C", "C", "C", "C", "C", "C", "C", "C", "C", "C", "C", "C", "C", "Y", "Y", "In", "Y", "In", "Y", "In", "Y"], "cartesian_positions_angstrom": [[0.004, 2.898, -12.14], [2.525, 1.442, -10.577], [5.042, -0.01, -10.424], [1.252, 0.719, -8.489], [2.518, 2.9, -8.485], [3.777, 0.714, -8.479], [0.004, 2.898, -8.432], [2.514, 1.443, -8.023], [-1.249, 3.623, -8.008], [1.254, 3.618, -8.007], [-0.001, 1.456, -8.006], [2.518, 1.448, -6.424], [0.005, 1.447, -6.415], [1.26, 3.624, -6.415], [-1.254, 3.624, -6.413], [2.522, 4.354, -5.916], [0.002, 4.355, -5.92], [1.26, 2.172, -5.911], [3.782, 2.17, -5.916], [-1.255, 2.178, -4.372], [0.006, 4.36, -4.373], [0.001, -0.007, -4.37], [1.258, 2.172, -4.37], [1.261, 0.72, -3.86], [0.004, 2.904, -3.861], [3.781, 0.726, -3.857], [2.517, 2.897, -3.858], [1.259, 0.727, -2.313], [0.0, 2.907, -2.313], [3.777, 0.727, -2.313], [2.518, 2.907, -2.313], [2.518, 1.454, -1.799], [1.259, 3.634, -1.799], [0.0, 1.454, -1.799], [-1.259, 3.634, -1.799], [2.518, 1.454, -0.257], [1.259, 3.634, -0.257], [0.0, 1.454, -0.257], [-1.259, 3.634, -0.257], [-1.259, 2.18, 0.257], [-2.518, 4.361, 0.257], [1.259, 2.18, 0.257], [0.0, 4.361, 0.257], [-1.259, 2.18, 1.799], [-2.518, 4.361, 1.799], [1.259, 2.18, 1.799], [0.0, 4.361, 1.799], [0.0, 2.907, 2.313], [1.259, 0.727, 2.313], [2.518, 2.907, 2.313], [3.777, 0.727, 2.313], [-0.002, 2.907, 3.851], [1.262, 0.724, 3.854], [2.517, 2.905, 3.854], [3.771, 0.724, 3.851], [-0.003, 1.452, 4.334], [-1.27, 3.628, 4.372], [2.519, 1.466, 4.376], [1.268, 3.626, 4.376], [-0.0, 1.455, 5.811], [-1.252, 3.637, 5.956], [2.52, 1.445, 5.959], [1.253, 3.64, 5.96], [0.0, 4.359, 6.4], [0.0, 0.051, 6.445], [1.218, 2.156, 6.443], [-1.217, 2.157, 6.445], [-0.002, 0.55, 7.941], [-0.781, 1.905, 7.937], [0.782, 1.905, 7.941], [2.513, 0.006, 8.7], [-0.003, 1.455, 10.331], [2.511, 0.007, 11.743], [2.51, 2.909, 12.86], [-0.01, 1.454, 14.099], [2.507, -0.002, 15.274], [2.506, 2.906, 16.371], [-0.011, 1.451, 17.625]]}, "structure_relaxed_in_r2scan": {"lattice_angstrom": [[5.035, 0.0, 0.0], [-2.518, 4.361, 0.0], [-0.005, 1.454, 31.084]], "species": ["In", "Y", "In", "C", "C", "C", "C", "C", "C", "C", "C", "C", "C", "C", "C", "C", "C", "C", "C", "C", "C", "C", "C", "C", "C", "C", "C", "C", "C", "C", "C", "C", "C", "C", "C", "C", "C", "C", "C", "C", "C", "C", "C", "C", "C", "C", "C", "C", "C", "C", "C", "C", "C", "C", "C", "C", "C", "C", "C", "C", "C", "C", "C", "C", "C", "C", "C", "C", "C", "C", "Y", "Y", "In", "Y", "In", "Y", "In", "Y"], "cartesian_positions_angstrom": [[0.01, 2.902, -12.073], [2.519, 1.452, -10.538], [5.036, -0.001, -10.456], [1.253, 0.722, -8.484], [2.522, 2.915, -8.484], [3.785, 0.72, -8.485], [0.002, 2.906, -8.372], [2.52, 1.453, -8.015], [-1.251, 3.631, -8.006], [1.257, 3.629, -8.008], [-0.0, 1.457, -8.008], [2.514, 1.453, -6.427], [-0.004, 1.458, -6.415], [1.257, 3.635, -6.415], [-1.262, 3.639, -6.415], [2.514, 4.366, -5.91], [-0.002, 4.361, -5.917], [1.256, 2.182, -5.921], [3.772, 2.185, -5.922], [-1.264, 2.179, -4.371], [-0.004, 4.36, -4.365], [-0.002, 0.003, -4.359], [1.259, 2.185, -4.369], [1.258, 0.732, -3.856], [-0.005, 2.905, -3.858], [3.772, 0.728, -3.856], [2.518, 2.91, -3.856], [1.259, 0.727, -2.313], [0.0, 2.907, -2.313], [3.777, 0.727, -2.313], [2.518, 2.907, -2.313], [2.518, 1.454, -1.799], [1.259, 3.634, -1.799], [0.0, 1.454, -1.799], [-1.259, 3.634, -1.799], [2.518, 1.454, -0.257], [1.259, 3.634, -0.257], [0.0, 1.454, -0.257], [-1.259, 3.634, -0.257], [-1.259, 2.18, 0.257], [-2.518, 4.361, 0.257], [1.259, 2.18, 0.257], [0.0, 4.361, 0.257], [-1.259, 2.18, 1.799], [-2.518, 4.361, 1.799], [1.259, 2.18, 1.799], [0.0, 4.361, 1.799], [0.0, 2.907, 2.313], [1.259, 0.727, 2.313], [2.518, 2.907, 2.313], [3.777, 0.727, 2.313], [0.002, 2.909, 3.857], [1.263, 0.726, 3.856], [2.517, 2.907, 3.857], [3.774, 0.727, 3.857], [0.001, 1.453, 4.34], [-1.267, 3.629, 4.376], [2.518, 1.465, 4.38], [1.268, 3.631, 4.378], [0.001, 1.453, 5.826], [-1.256, 3.635, 5.958], [2.519, 1.45, 5.962], [1.256, 3.636, 5.961], [-0.001, 4.359, 6.363], [0.001, 0.044, 6.446], [1.222, 2.158, 6.446], [-1.219, 2.159, 6.445], [-0.001, 0.543, 7.951], [-0.787, 1.906, 7.95], [0.786, 1.906, 7.949], [2.52, 0.005, 8.602], [-0.003, 1.455, 10.276], [2.517, -0.0, 11.725], [2.517, 2.907, 12.843], [-0.008, 1.458, 14.123], [2.518, -0.001, 15.343], [2.518, 2.905, 16.515], [0.001, 1.451, 17.634]]}}, {"contact_face": "(111)", "contact_strains_percent": [-5.1, -5.1], "area_angstrom2": 22.0, "formula": "C68In5Y6", "electron_barrier_eV": 4.23, "hole_barrier_eV": 1.07, "interface_energy_J_per_m2": 3.16, "k_mesh": [6, 6, 1], "largest_force_eV_per_angstrom": 0.226, "relaxation_settled": true, "thickest_mixed_layer_angstrom": 0.0, "contact_atoms": 11, "contact_atoms_over_3.6_angstrom_from_the_semiconductors": 5, "structure_from_the_learned_potential": {"lattice_angstrom": [[5.035, 0.0, 0.0], [-2.518, 4.361, 0.0], [0.01, 0.014, 30.006]], "species": ["Y", "In", "Y", "C", "C", "C", "C", "C", "C", "C", "C", "C", "C", "C", "C", "C", "C", "C", "C", "C", "C", "C", "C", "C", "C", "C", "C", "C", "C", "C", "C", "C", "C", "C", "C", "C", "C", "C", "C", "C", "C", "C", "C", "C", "C", "C", "C", "C", "C", "C", "C", "C", "C", "C", "C", "C", "C", "C", "C", "C", "C", "C", "C", "C", "C", "C", "C", "C", "C", "C", "C", "Y", "In", "Y", "In", "Y", "In", "Y", "In"], "cartesian_positions_angstrom": [[3.765, 0.713, -12.264], [1.249, 2.174, -10.508], [-1.269, 3.627, -10.409], [3.766, 0.737, -10.075], [3.766, 0.734, -8.556], [0.005, 2.905, -8.45], [1.254, 0.75, -8.451], [2.492, 2.903, -8.451], [2.506, 1.462, -7.973], [-0.003, 1.461, -7.978], [1.25, 3.634, -7.979], [-1.269, 3.637, -7.981], [-0.008, 1.451, -6.418], [2.521, 1.45, -6.419], [1.255, 3.641, -6.417], [-1.262, 3.636, -6.4], [1.256, 2.18, -5.909], [-0.006, 0.002, -5.902], [3.77, 2.182, -5.905], [2.513, 0.002, -5.9], [-1.261, 2.18, -4.365], [1.257, 2.181, -4.365], [-0.001, 0.002, -4.364], [2.515, -0.0, -4.359], [1.252, 0.728, -3.849], [-0.005, 2.906, -3.848], [3.776, 0.728, -3.849], [2.515, 2.911, -3.852], [1.259, 0.727, -2.313], [0.0, 2.907, -2.313], [3.777, 0.727, -2.313], [2.518, 2.907, -2.313], [2.518, 1.454, -1.799], [1.259, 3.634, -1.799], [0.0, 1.454, -1.799], [-1.259, 3.634, -1.799], [2.518, 1.454, -0.257], [1.259, 3.634, -0.257], [0.0, 1.454, -0.257], [-1.259, 3.634, -0.257], [-1.259, 2.18, 0.257], [-2.518, 4.361, 0.257], [1.259, 2.18, 0.257], [0.0, 4.361, 0.257], [-1.259, 2.18, 1.799], [-2.518, 4.361, 1.799], [1.259, 2.18, 1.799], [0.0, 4.361, 1.799], [0.0, 2.907, 2.313], [1.259, 0.727, 2.313], [2.518, 2.907, 2.313], [3.777, 0.727, 2.313], [-0.005, 2.908, 3.861], [1.258, 0.717, 3.858], [2.52, 2.907, 3.858], [3.777, 0.726, 3.839], [1.259, 3.639, 4.348], [2.521, 1.449, 4.351], [-0.004, 1.449, 4.355], [-1.262, 3.63, 4.411], [2.509, 1.457, 5.881], [1.26, 3.624, 5.879], [0.009, 1.459, 5.886], [-1.258, 3.638, 6.058], [1.261, 2.181, 6.371], [4.993, 0.02, 6.457], [3.774, 2.139, 6.454], [2.561, 0.024, 6.454], [4.549, 0.275, 7.941], [3.772, 1.617, 7.934], [2.998, 0.277, 7.943], [1.26, 2.181, 8.677], [-1.258, 3.631, 9.739], [3.779, 0.726, 10.554], [1.262, 2.177, 11.972], [-1.257, 3.63, 12.965], [3.777, 0.725, 14.144], [1.26, 2.177, 15.354], [-1.26, 3.632, 16.366]]}, "structure_relaxed_in_r2scan": {"lattice_angstrom": [[5.035, 0.0, 0.0], [-2.518, 4.361, 0.0], [-0.006, 0.002, 30.032]], "species": ["Y", "In", "Y", "C", "C", "C", "C", "C", "C", "C", "C", "C", "C", "C", "C", "C", "C", "C", "C", "C", "C", "C", "C", "C", "C", "C", "C", "C", "C", "C", "C", "C", "C", "C", "C", "C", "C", "C", "C", "C", "C", "C", "C", "C", "C", "C", "C", "C", "C", "C", "C", "C", "C", "C", "C", "C", "C", "C", "C", "C", "C", "C", "C", "C", "C", "C", "C", "C", "C", "C", "C", "Y", "In", "Y", "In", "Y", "In", "Y", "In"], "cartesian_positions_angstrom": [[3.783, 0.728, -12.298], [1.265, 2.182, -10.541], [-1.251, 3.634, -10.413], [3.783, 0.729, -10.088], [3.782, 0.728, -8.559], [0.022, 2.896, -8.447], [1.264, 0.745, -8.446], [2.512, 2.904, -8.444], [2.524, 1.456, -7.991], [0.005, 1.452, -7.985], [1.264, 3.635, -7.989], [-1.247, 3.636, -7.994], [-0.001, 1.45, -6.423], [2.53, 1.453, -6.428], [1.268, 3.643, -6.427], [-1.254, 3.635, -6.41], [1.264, 2.183, -5.916], [0.005, 0.001, -5.907], [3.782, 2.181, -5.91], [2.526, 0.002, -5.917], [-1.256, 2.181, -4.365], [1.26, 2.182, -4.366], [0.002, 0.002, -4.362], [2.521, 0.001, -4.372], [1.264, 0.728, -3.856], [0.002, 2.911, -3.856], [3.778, 0.728, -3.852], [2.52, 2.908, -3.855], [1.259, 0.727, -2.313], [0.0, 2.907, -2.313], [3.777, 0.727, -2.313], [2.518, 2.907, -2.313], [2.518, 1.454, -1.799], [1.259, 3.634, -1.799], [0.0, 1.454, -1.799], [-1.259, 3.634, -1.799], [2.518, 1.454, -0.257], [1.259, 3.634, -0.257], [0.0, 1.454, -0.257], [-1.259, 3.634, -0.257], [-1.259, 2.18, 0.257], [-2.518, 4.361, 0.257], [1.259, 2.18, 0.257], [0.0, 4.361, 0.257], [-1.259, 2.18, 1.799], [-2.518, 4.361, 1.799], [1.259, 2.18, 1.799], [0.0, 4.361, 1.799], [0.0, 2.907, 2.313], [1.259, 0.727, 2.313], [2.518, 2.907, 2.313], [3.777, 0.727, 2.313], [-0.002, 2.907, 3.864], [1.258, 0.722, 3.865], [2.518, 2.908, 3.864], [3.777, 0.728, 3.837], [1.258, 3.642, 4.358], [2.522, 1.449, 4.355], [-0.006, 1.449, 4.358], [-1.26, 3.632, 4.41], [2.509, 1.462, 5.882], [1.258, 3.628, 5.884], [0.01, 1.461, 5.883], [-1.257, 3.639, 6.06], [1.26, 2.183, 6.374], [4.997, 0.025, 6.457], [3.777, 2.14, 6.453], [2.557, 0.027, 6.456], [4.543, 0.285, 7.956], [3.774, 1.615, 7.951], [3.007, 0.285, 7.955], [1.25, 2.19, 8.677], [-1.27, 3.645, 9.969], [3.766, 0.737, 10.466], [1.256, 2.185, 12.055], [-1.261, 3.638, 13.096], [3.777, 0.729, 14.125], [1.258, 2.184, 15.443], [-1.257, 3.637, 16.398]]}}], "notes_on_the_results": {"notes": ["at hole barriers under 0.59 eV the Fermi level is inside r²SCAN's own valence band, whose holes may hold the barrier up", "the search could add or remove atoms at the chemical potentials given, as if from a reservoir, and the interface energy includes what that gained; had the two crystals been their only source, with pure elements left over, the same cells would give 3.33 J/m², or less if those elements reacted in turn"]}, "run_times": ["structure search with the learned potential PET-MAD, 2 runs (78 to 79 atoms): 629 to 821 s each on 16 vCPUs (AMD EPYC).", "r²SCAN relaxation in our DFT code, 2 runs (78 to 79 atoms): 94 to 128 s each on 16 vCPUs (AMD EPYC).", "r²SCAN single point in our DFT code (78 atoms): 51 s on 16 vCPUs (AMD EPYC).", "r²SCAN single point in our DFT code (79 atoms): 76 s on 16 vCPUs (Intel Xeon)."]}